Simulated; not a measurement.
{"formula": "Li4GeTcO6", "space_group": "C2", "property": "relaxed structure and formation energy", "method": {"name": "r²SCAN", "program": "dft", "known_error": "On oxides and halides in our tests, it missed measured formation enthalpies by 0.07 eV per atom and volumes by 1% on average. Its competing phases and elements may have used any of our builds. Put on one zero, their energies agreed within 0.13 meV per atom in nine of ten, but about one magnetic run in fifty ended in another state."}, "notes": ["A learned potential took the relaxation's first steps, and DFT finished it. No distortion of lower symmetry was looked for, except any that an order of spins or orbitals brings, so the crystal may be unstable against one.", "The hull is built from a list of measured and predicted phases of these elements, in the same method. Most of those were relaxed by a learned potential and then loosely by DFT, which in a few left the potential's cell as it was.", "In our tests the cohesive energies of 22 transition metals missed by 0.4 eV per atom on average, and a compound carries its elements' errors in proportion.", "The density takes Tc's mass number as 98.", "A label such as Li1 counts that element's sites, in the structure's order.", "Our list of phases has no other structure of this formula, so none was compared.", "Technetium has no stable isotope, so this crystal is radioactive.", "Its gap is called direct or indirect in the zone of the magnetic cell, which is twice as large as the crystal's primitive cell and folds its bands.", "r²SCAN can choose the wrong magnetic order, or give one to a crystal that really has none."], "caution": "Some of these results are doubtful; see the notes after them.", "values": {"formation_energy_eV_per_atom": -2.054, "energy_above_hull_meV_per_atom": 21, "cohesive_energy_eV_per_atom": 4.85, "band_gap_eV": 2.01, "gap_is_direct": false, "least_direct_gap_eV": 2.06, "density_g_per_cm3": 4.59, "volume_Å3_per_atom": 8.87, "magnetic_order": "antiferromagnetic", "kind_of_order_is_decided_in_this_method": true, "net_moment_μB_per_formula_unit": 0.0, "dimensions_of_bonding": 3, "is_polar": true, "nearest_neighbours_Å": {"Ge–O": 1.91, "Tc–O": 2.01, "Li–O": 2.04}, "neighbours": {"Li1, Li2 and Li3": "6 O at 2.04 to 2.28 Å [LiO₆ octahedron, uneven bonds, angles 81 to 101°]", "Li4": "6 O (4 at 2.10 and 2 at 2.11 Å) [LiO₆ octahedron, angles 81 to 96°]", "Ge": "6 O (4 at 1.91 and 2 at 1.92 Å) [GeO₆ octahedron]", "Tc": "6 O (2 at 2.01 and 4 at 2.02 Å) [TcO₆ octahedron, angles 81 to 94°]", "O1, O2 and O3": "1 Ge at 1.91 to 1.92 Å, 1 Tc at 2.01 to 2.02 Å and 4 Li at 2.04 to 2.28 Å"}, "shortest_distances_of_other_pairs_Å": {"Li–Li": 2.82, "Li–Ge": 2.89, "Li–Tc": 2.92, "Ge–Tc": 2.93}, "lowest_mixture_of_other_formulas": [{"formula": "Li2TcO3", "space_group": "C2/m", "share_of_atoms": 0.5, "formation_energy_eV_per_atom": -2.017, "structure_is_from": "our own calculations"}, {"formula": "Li2GeO3", "space_group": "C2/c", "share_of_atoms": 0.5, "formation_energy_eV_per_atom": -2.133, "structure_is_by_analogy": true}], "energy_above_that_mixture_meV_per_atom": 21}, "structure": {"cell": {"a": 5.078, "b": 8.79, "c": 5.065, "beta": 109.66}, "sites": [["Li", "2a", 0, 0, 0], ["Li", "2a", 0, 0.3213, 0], ["Li", "2a", 0, 0.671, 0], ["Li", "2b", 0, 0.1621, 0.5], ["Ge", "2b", 0, 0.8297, 0.5], ["Tc", "2b", 0, 0.4955, 0.5], ["O", "4c", 0.2212, 0.6703, 0.7293], ["O", "4c", 0.2354, 0.8357, 0.2754], ["O", "4c", 0.2419, 0.981, 0.7271]], "relaxed_in": "r²SCAN", "before_relaxation": {"source": "a calculated one from the Open Quantum Materials Database", "space_group": "C2", "cell": {"a": 5.091, "b": 8.806, "c": 5.061, "beta": 109.85}, "sites": [["Li", "2a", 0, 0, 0], ["Li", "2a", 0, 0.3202, 0], ["Li", "2a", 0, 0.6645, 0], ["Li", "2b", 0, 0.161, 0.5], ["Ge", "2b", 0, 0.8284, 0.5], ["Tc", "2b", 0, 0.4942, 0.5], ["O", "4c", 0.2251, 0.6687, 0.7328], ["O", "4c", 0.2351, 0.8333, 0.2725], ["O", "4c", 0.243, 0.981, 0.7313]]}}, "notes_on_the_results": {"notes": ["Through their 6 O, Li1 to Li3 each share edges with 8 Li, 2 Ge and 2 Tc, and corners with 2 Li (Li–O–Li 170 to 172°), 2 Ge and 2 Tc. Through its 6 O, Li4 shares edges with 6 Li, 3 Ge and 3 Tc, and corners with 6 Li (Li–O–Li 170 to 172°). Through its 6 O, Ge shares edges with 9 Li and 3 Tc, and corners with 6 Li. Through its 6 O, Tc shares edges with 9 Li and 3 Ge, and corners with 6 Li.", "The formation energy is relative to bcc Li, diamond Ge, hcp Tc and O₂ molecules.", "The Li₂GeO₃ in the mixture lies 5 meV per atom below a measured form, which is in space group Cmc2_1 (COD 8103600).", "A non-collinear magnetic order, of which none was calculated, is likely to be lower.", "Without a U, the gap in r²SCAN of a compound with moments on an open d shell can be several times too narrow."]}, "run_times": {"relaxation_and_ground_state": ["The learned potential PET-MAD, first guess at the structure, which DFT may not use (12 atoms): 12 s on 4 vCPUs (Intel Xeon).", "r²SCAN single point, 6 runs: from 6 s (12 atoms, 4×4×4 k-mesh, light settings) to 13 s (24 atoms, 32 k-points, spin-polarised, light settings) on 4 vCPUs (Intel Xeon), summing to 64 s.", "r²SCAN single point, 4 runs (spin-polarised): from 4 s (24 atoms, 32 k-points, light settings) to 36 s (24 atoms, 180 k-points) on 16 vCPUs, summing to 62 s.", "r²SCAN relaxation, 2 runs (spin-polarised): 9 s (12 atoms, 100 k-points, 6 steps) and 16 s (24 atoms, 48 k-points, 5 steps) on 16 vCPUs (Intel Xeon).", "r²SCAN single point with band energies, 2 runs (24 atoms, 180 k-points, spin-polarised): 35 s (bands at 24 k-points) and 57 s (bands at 134 k-points) on 16 vCPUs (Intel Xeon).", "Together these used 53 vCPU-minutes."]}}